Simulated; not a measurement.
{"formula": "La3Ni2Cu4", "space_group": "C2/m", "property": "relaxed structure and formation energy", "method": {"name": "r²SCAN", "program": "dft", "known_error": "On alloys and other crystals with few anions or none in our tests, it missed measured formation enthalpies by 0.05 eV per atom and volumes by 1.5% on average. Its competing phases and elements may have used any of our builds. Put on one zero, their energies agreed within 0.13 meV per atom in nine of ten, but about one magnetic run in fifty ended in another state."}, "notes": ["A learned potential took the relaxation's first steps, and DFT finished it. No distortion of lower symmetry was looked for, except any that an order of spins or orbitals brings, so the crystal may be unstable against one.", "The hull is built from a list of measured and predicted phases of these elements, in the same method. Most of those were relaxed by a learned potential and then loosely by DFT, which in a few left the potential's cell as it was.", "In our tests the cohesive energies of 22 transition metals missed by 0.4 eV per atom on average, and a compound carries its elements' errors in proportion.", "The states at the Fermi level are averaged over about 0.1 eV.", "A label such as La1 counts that element's sites, in the structure's order.", "The formation energy is relative to double hcp La, ferromagnetic fcc Ni and fcc Cu.", "Our list of phases has no other structure of this formula, so none was compared."], "structure": {"cell": {"a": 10.82, "b": 4.172, "c": 8.325, "beta": 105.95}, "sites": [["La", "2a", 0, 0, 0], ["La", "4i", 0.3278, 0, 0.3392], ["Ni", "4i", 0.3909, 0, 0.7249], ["Cu", "4i", 0.0503, 0, 0.384], ["Cu", "4i", 0.2796, 0, 0.9414]], "relaxed_in": "r²SCAN", "before_relaxation": {"source": "a calculated one from the Alexandria database", "space_group": "C2/m", "cell": {"a": 10.825, "b": 4.21, "c": 8.394, "beta": 106.77}, "sites": [["La", "2a", 0, 0, 0], ["La", "4i", 0.3274, 0, 0.3395], ["Ni", "4i", 0.3916, 0, 0.726], ["Cu", "4i", 0.0497, 0, 0.3841], ["Cu", "4i", 0.2792, 0, 0.9416]]}}, "values": {"formation_energy_eV_per_atom": -0.211, "energy_above_hull_meV_per_atom": 10, "cohesive_energy_eV_per_atom": 4.29, "band_gap_eV": 0.0, "states_at_fermi_level_per_eV_per_atom": 0.75, "unenhanced_sommerfeld_coefficient_mJ_per_K2_per_mol_of_atoms": 1.77, "density_g_per_cm3": 7.25, "volume_Å3_per_atom": 20.07, "magnetic_order": "none", "dimensions_of_bonding": 3, "is_polar": false, "nearest_neighbours_Å": {"Ni–Cu": 2.43, "La–Ni": 3.08}, "neighbours": {"La1": "4 Ni at 3.08 Å, 8 Cu (2 at 3.09, 4 at 3.10 and 2 at 3.19 Å) and 2 La at 3.88 Å", "La2": "4 Ni (3 at 3.09 and 1 at 3.23 Å), 8 Cu at 3.11 to 3.21 Å and 2 La at 3.88 and 3.95 Å", "Ni": "3 Cu at 2.43 Å and 6 La (2 at 3.08, 3 at 3.09 and 1 at 3.23 Å)", "Cu1": "2 Ni at 2.43 Å, 1 Cu at 2.46 Å and 6 La (1 at 3.09, 2 at 3.12 and 3 at 3.13 Å)", "Cu2": "1 Ni at 2.43 Å, 2 Cu at 2.46 Å and 6 La at 3.10 to 3.21 Å"}, "lowest_mixture_of_other_formulas": [{"formula": "LaCu2", "space_group": "P6/mmm", "share_of_atoms": 0.667, "formation_energy_eV_per_atom": -0.195, "structure_is_from": "the Materials Project"}, {"formula": "La7Ni16", "space_group": "I-42m", "share_of_atoms": 0.284, "formation_energy_eV_per_atom": -0.278, "structure_is_from": "the Materials Project"}, {"formula": "LaNi", "space_group": "Cmcm", "share_of_atoms": 0.049, "formation_energy_eV_per_atom": -0.264, "structure_is_from": "the Materials Project"}], "energy_above_that_mixture_meV_per_atom": 10}, "notes_on_the_results": {"notes": ["The relaxed crystal is itself among the listed phases, one from Alexandria.", "No lower state came from starting with parallel or opposed spins."]}, "run_times": {"relaxation_and_ground_state": ["The learned potential PET-OMat, first guess at the structure, which DFT may not use (9 atoms): 7 s on 4 vCPUs (Intel Xeon).", "r²SCAN single point, 5 runs (9 atoms): from 17 s (200 k-points, light settings) to 20 s (240 k-points, light settings) on 4 vCPUs (AMD EPYC), summing to 94 s.", "r²SCAN single point, 16 runs: from 9 s (9 atoms, 200 k-points, spin-polarised, light settings) to 40 s (18 atoms, 120 k-points, spin-polarised, light settings) on 16 vCPUs (AMD EPYC), summing to 4.7 min.", "r²SCAN relaxation (9 atoms, 240 k-points, 8 steps): 23 s on 16 vCPUs (AMD EPYC).", "r²SCAN single point with band energies (9 atoms, 240 k-points, bands at 369 k-points): 22 s on 16 vCPUs (AMD EPYC).", "Together these used 93 vCPU-minutes."]}}